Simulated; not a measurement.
{"formula": "C20H20Cl2MnN4O2", "space_group": "P-1", "property": "band gap and magnetic moments under pressure", "method": {"name": "r²SCAN+rVV10, from cells of slightly less and more volume with the shape and atoms relaxed, at 0 K", "program": "dft", "known_error": "In our tests of r²SCAN on nine mostly stiff crystals without moments, the gap's dE/d ln V was on average 1.0 eV from the measured one and its dE/dP 7 meV per GPa, though a soft crystal's error per GPa can be many times that, and those tests say nothing of a magnet's slopes."}, "notes": ["Its molecules, chains or layers are only weakly bound to one another, so the modulus, and any slope per GPa, is rough.", "The remaining notes are on the crystal's structure and ground state.", "Without a U, the gap in r²SCAN+rVV10 of a compound with moments on an open d shell can be several times too narrow.", "r²SCAN+rVV10 can choose the wrong magnetic order, or give one to a crystal that really has none."], "caution": "Some of these results are doubtful; see the notes after them.", "values": {"gap_slope_with_pressure_meV_per_GPa": null, "gap_slope_with_log_volume_eV": null, "least_direct_gap_slope_with_log_volume_eV": null, "log_moment_slope_with_log_volume": -0.01, "hydrostatic_bulk_modulus_GPa": 14.0}, "structure": {"cell": {"a": 6.654, "b": 8.466, "c": 8.891, "alpha": 83.54, "beta": 75.66, "gamma": 79.24}, "sites": [["N", "2i", 0.0855, 0.8323, 0.8106], ["N", "2i", 0.2703, 0.5634, 0.3043], ["H", "2i", 0.0706, 0.6352, 0.9675], ["H", "2i", 0.1102, 1.0141, 0.6363], ["H", "2i", 0.1787, 0.4346, 0.7708], ["H", "2i", 0.2098, 0.8316, 0.421], ["H", "2i", 0.2191, 0.752, 0.2051], ["H", "2i", 0.2961, 0.2853, 0.6046], ["H", "2i", 0.3548, 0.8793, 0.1146], ["H", "2i", 0.3344, 0.5195, 0.0738], ["H", "2i", 0.3994, 0.1029, 0.3897], ["H", "2i", 0.421, 0.2212, 0.1167], ["Mn", "1a", 0, 0, 0], ["C", "2i", 0.1057, 0.6734, 0.8445], ["C", "2i", 0.1236, 0.8845, 0.66], ["C", "2i", 0.1636, 0.5616, 0.7328], ["C", "2i", 0.179, 0.7821, 0.5405], ["C", "2i", 0.1996, 0.6153, 0.5755], ["C", "2i", 0.2591, 0.5011, 0.4518], ["C", "2i", 0.3033, 0.335, 0.486], ["C", "2i", 0.3282, 0.4631, 0.1904], ["C", "2i", 0.3622, 0.2323, 0.3659], ["C", "2i", 0.3768, 0.2967, 0.2141], ["O", "2i", 0.2159, 0.8495, 0.1314], ["Cl", "2i", 0.3093, 0.1348, 0.8639]], "relaxed_in": "r²SCAN+rVV10", "starting_structure": "a measured one from the Crystallography Open Database"}, "ground_state": {"method": "r²SCAN+rVV10", "program": "dft", "energy_above_hull_meV_per_atom": 184, "band_gap_eV": 1.26, "magnetic_order": "antiferromagnetic"}, "notes_on_the_results": {"notes": ["With 2% less and more volume (steps of 0.02 in ln V), and the shape and atoms relaxed, in the same magnetic order, the pressure changes by +0.28 and −0.28 GPa, which is a bulk modulus of 14.0 GPa. Each 1% of volume changes a by 0.14%, b by 0.56% and c by −0.12%, and the angles too.", "The r²SCAN+rVV10 gap changes by −40 meV when squeezed and by +55 meV when stretched. Those make no single slope. The squeezed side alone gives a dE/d ln V of 2.02 eV and the stretched side 2.77, and neither counts as a result.", "The least direct gap changes by −41 meV when squeezed and by +56 meV when stretched. Those make no single slope. The squeezed side alone gives a dE/d ln V of 2.04 eV and the stretched side 2.81, and neither counts as a result.", "The integral of the spin density's size, which is 0.10 μB per atom, changes by +0.01% when squeezed and by −0.02% when stretched, so d ln m/d ln V is −0.01.", "Its elastic constants give a hydrostatic bulk modulus of 13.2 GPa instead, so the modulus and any slopes are rough.", "The remaining notes are on the crystal's structure and ground state.", "Its volume ends 6% smaller than in the measured structure from which it began. The calculation leaves out thermal and zero-point expansion."]}, "run_times": {"this_property": ["r²SCAN+rVV10 relaxation in a fixed cell, 11 runs (98 atoms, 48 k-points, spin-polarised): from 2.2 min (1 step) to 12 min (7 steps) on 16 vCPUs, summing to 60 min.", "r²SCAN+rVV10 single point with band energies, 3 runs (98 atoms, 48 k-points, bands at 54 k-points, spin-polarised): 1.7 to 2.8 min each on 16 vCPUs (Intel Xeon), summing to 6.5 min.", "Together these used 18 vCPU-hours."]}}